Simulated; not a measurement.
{"formula": "MgC2", "space_group": "P4_2/mnm", "property": "core-level binding energy in X-ray photoemission", "of": {"line": "C 1s"}, "method": {"name": "HSE06 without the valence electrons' spin–orbit coupling, with a core electron taken out of one atom in a supercell of 48 atoms, and the valence electrons relaxed (ΔSCF)", "program": "dft", "known_error": "In our tests without moments, this calculation in HSE06 missed 25 measured lines of B to Ti by 0.45 eV on average, mostly on the low side."}, "notes": ["The hole leaves the supercell charged. The DFT code adds 0.63 eV for its periodic images, with the electrons' permittivity of 3.5 to 4.1 that it gives in r²SCAN.", "Counted from the valence band's top, an energy tells as much of that top as of the atom's charge, and a spectrum that is counted from the Fermi level would lie higher.", "The energies are the calculation's own, with no measured line to set their scale. In the supercell, the DFT code's search for a lower state of the electrons was off. Satellites, vibrations and surfaces are left out.", "The remaining notes are on the crystal's structure and ground state.", "The gap in r²SCAN is typically 20 to 30% too narrow, by our tests."], "values": {"binding_energy_from_the_valence_band_top_eV": 280.31, "counted_from": "the valence band's top"}, "structure": {"cell": {"a": 3.936, "c": 4.935}, "sites": [["Mg", "2a", 0, 0, 0], ["C", "4f", 0.3882, 0.3882, 0]], "relaxed_in": "r²SCAN", "starting_structure": "a calculated one from the Materials Project"}, "ground_state": {"method": "r²SCAN", "program": "dft", "energy_above_hull_meV_per_atom": 310, "magnetic_order": "none"}, "notes_on_the_results": {"notes": ["The same calculation in plain r²SCAN gives 281.25 eV. Part of that difference is the core's own, and alike in all of the element's crystals."]}, "run_times": {"this_property": ["HSE06 single point (6 atoms, 64 k-points): 6 s on 16 vCPUs (AMD EPYC).", "r²SCAN DFPT permittivity and Born charges with their ground state (6 atoms, 256 k-points, further k-points of its own for the field's response): 10 s on 4 vCPUs (AMD EPYC).", "pydefect, image-charge correction: 2 s on 4 vCPUs (AMD EPYC).", "HSE06 ΔSCF core-level binding energy from a ground state and a spin-polarised core-hole run (48 atoms, 2×2×2 k-mesh): 8.2 min on 16 vCPUs (AMD EPYC).", "r²SCAN single point (6 atoms, 64 k-points): 4 s on 4 vCPUs (AMD EPYC).", "r²SCAN ΔSCF core-level binding energy from a ground state and a spin-polarised core-hole run (48 atoms, 2×2×2 k-mesh): 20 s on 16 vCPUs (AMD EPYC).", "Together these used 2.3 vCPU-hours."]}}